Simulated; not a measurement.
{"material": "amorphous SiO₂/largely crystalline HfO₂ with an oxide layer of 75% Te and 25% Dy", "family": "dipole layers between amorphous silica and largely crystalline hafnia", "design": {"dopant": "Te", "codopant": "Dy", "share": 25}, "added_cations_1e14_per_cm2": {"Dy": 1.81, "Te": 5.44}, "method": "Learned potentials made this structure. NEP89 quenched the two films, and PET-MAD relaxed them, and then, with every mass set to 25 u, melted the middle of the stack at 5000 K, held it at 3200 K for 4.5 ps, cooled it to 1400 K in 9 ps and then to 100 K, and relaxed it. r²SCAN in our DFT code at 500 eV (PAW, Γ point, dipole correction) then relaxed it for up to 12 steps, towards 0.12 eV/Å. Atoms tagged 0 stayed where the potentials put them, and those tagged 2 moved as one body. The undoped stacks' and crystalline oxides' values were calculated beforehand in our DFT code, with the same PAW files. A threshold shift is the vacuum step of a blank, which is the same stack with a layer of HfO₂, less this stack's. The learned potential is poor for open 4f shells, so it melted Y in place of Dy, and only the DFT relaxation tells the two apart. There Dy is trivalent, with its 4f electrons held in the core, so their levels are left out of the gap.", "check_against_measurements": "This method missed its check: for six elements, differences between mean shifts were 0.32 V off, where 0.25 was allowed and predicting no change gives 0.44. That supports a large change's direction, and not its size. The other quantities are unchecked. Measured with Dy alone, in other stacks: about −0.25 V from a 1 nm cap, of which an unknown share reached the interface (Van Elshocht et al., Journal of Vacuum Science and Technology B 27, 209, 2009). No measured shift was compared for Te.", "limits": "There is no silicon channel, gate metal or fixed charge, and the layer was put at the interface by hand. The potentials have no explicit long-range electrostatics. PET-MAD's energies favour large dipoles more than r²SCAN's do, so it probably exaggerates differences between layers. The slab's free faces can set its gap. The melt's height is fixed by an assumed volume for each oxide, which the added thickness mostly repeats.", "note": "This is one small glass. Its step scatters from glass to glass by 0.6 to 1.2 V, depending on the layer, so only the mean of many is a prediction. A state's shares are as our DFT code divides it among the atoms, and another division would give other shares.", "caution": "Some of these results are doubtful; see the notes after them.", "zero_of_the_shifts": "The blank only adds HfO₂ to HfO₂, which should shift nothing, yet its vacuum step lies 0.26 ± 0.05 V from that of the stack with no layer, for an unknown cause. So the zero of these shifts is unsure by about that much, and those from the blank were mostly more negative than the measured ones.", "threshold_shift_of_all_cells_V": {"mean": -0.775, "standard_error": 0.076, "cells": 127, "mean_from_the_stack_with_no_layer": -0.503}, "r2SCAN": {"vacuum_step_hafnia_less_silica_eV": 1.724, "slab_gap_eV": 1.826, "highest_filled_state_shares": {"O": 0.77, "Si": 0.0, "Hf": 0.04, "Te": 0.18, "Dy": 0.0}, "lowest_empty_state_shares": {"O": 0.55, "Si": 0.45, "Hf": 0.0, "Te": 0.0, "Dy": 0.0}, "threshold_shift_V": -3.112, "largest_force_left_eV_per_angstrom": 0.064, "dopants": {"Dy": {"effective_coordination_number": 6.3, "oxygen_bond_angstrom": 2.307, "share_of_its_oxygens_on_Si": 0.07, "share_of_its_oxygens_on_Hf": 0.57}, "Te": {"effective_coordination_number": 3.45, "oxygen_bond_angstrom": 1.92, "share_of_its_oxygens_on_Si": 0.1, "share_of_its_oxygens_on_Hf": 0.62}}, "Si_O_Si_bridges": 46, "oxygens_on_one_Si": 3, "O_O_bonds": 0}, "structure_from_the_learned_potentials": {"cell_angstrom": [10.5, 10.5, 30.0], "elements": "O O O Si O O Si Si O O O O O O Si O O Si Si O O O Si O O Si Si Si Si O O O Si Si O O O O O O O O O Si O Si O O O O O O Si Si Si O Si O Si O Si O O Si O Si Si O O O O O O O Hf O O O Hf O O O Hf O O O O Hf Hf Hf O Hf Hf Hf O Hf Hf O Hf O Hf Hf O O O Hf Hf O O O O O Hf O O O Hf O O O Hf Hf O Hf O Hf Hf O O O O O O O O O Hf O O O O O O O O Te O Te O O O Dy O O O O O O O Te Te Te O Te Dy O O", "tags": "00101011101100111000011000001111010101111000110011001100011111110000110021212221121112122211212111211121221221111212221222212111111222112222121211111111111111111111111", "positions_angstrom": [[1.993, 1.491, 8.874], [4.124, 2.274, 7.478], [2.182, 9.148, 12.25], [9.264, 4.665, 5.953], [8.588, 8.672, 9.779], [5.684, 2.677, 5.446], [5.239, 10.277, 9.353], [3.73, 4.009, 11.196], [7.466, 8.296, 12.106], [8.797, 4.752, 7.508], [8.23, 0.064, 13.063], [0.906, 5.75, 9.707], [2.145, 7.383, 7.938], [10.11, 0.345, 8.63], [6.454, 5.229, 10.587], [10.04, 9.06, 12.127], [3.522, 3.576, 9.665], [0.971, 0.713, 7.867], [4.201, 2.12, 5.872], [4.209, 0.537, 5.51], [8.827, 8.846, 5.963], [3.96, 2.664, 12.069], [8.751, 10.195, 9.215], [0.707, 1.694, 6.584], [6.186, 9.282, 5.942], [2.077, 8.446, 6.705], [9.853, 7.606, 6.273], [4.667, 9.713, 6.33], [4.816, 1.32, 11.845], [4.066, 8.209, 13.824], [7.658, 4.749, 11.563], [6.552, 4.46, 9.159], [0.854, 7.152, 8.902], [8.933, 3.776, 11.282], [7.365, 2.613, 7.577], [5.02, 4.987, 11.264], [4.688, 10.034, 7.919], [5.991, 9.158, 10.108], [0.893, 6.813, 12.156], [0.926, 8.33, 10.031], [4.306, 0.041, 12.591], [10.065, 7.369, 7.899], [2.804, 2.816, 5.299], [7.881, 3.848, 8.495], [4.7, 0.988, 10.17], [7.901, 1.144, 11.929], [1.689, 9.894, 7.31], [1.978, 3.761, 7.576], [10.314, 4.462, 11.709], [6.695, 6.754, 10.142], [3.549, 8.567, 6.03], [7.71, 10.076, 7.966], [3.261, 9.569, 13.441], [1.019, 5.449, 11.317], [2.926, 2.761, 8.445], [8.186, 3.61, 5.28], [1.425, 3.113, 6.19], [8.708, 8.075, 14.274], [8.664, 8.982, 12.989], [8.117, 0.617, 10.383], [7.249, 8.182, 10.55], [8.846, 2.427, 12.153], [6.374, 1.637, 12.029], [0.917, 8.373, 11.673], [9.304, 6.249, 5.536], [7.235, 2.443, 5.955], [7.643, 9.903, 6.356], [7.726, 0.898, 5.664], [8.874, 3.395, 9.699], [2.418, 4.761, 11.72], [0.268, 4.088, 5.62], [0.856, 7.983, 5.721], [8.33, 4.896, 24.667], [3.972, 2.987, 19.191], [1.786, 3.144, 24.291], [9.491, 6.831, 19.023], [8.328, 1.397, 24.663], [0.314, 10.145, 22.906], [9.701, 8.394, 23.193], [5.592, 2.954, 15.058], [1.67, 8.455, 20.746], [0.312, 3.146, 22.904], [5.131, 4.775, 19.151], [6.464, 3.143, 18.918], [8.718, 8.661, 16.85], [3.037, 10.152, 22.708], [4.175, 8.44, 21.057], [1.787, 10.145, 24.294], [1.787, 6.643, 24.287], [7.037, 6.644, 24.295], [1.53, 6.692, 18.996], [8.103, 10.022, 20.572], [4.453, 8.396, 23.19], [2.806, 10.202, 20.612], [3.081, 8.397, 24.66], [5.382, 8.424, 19.301], [2.85, 6.704, 20.583], [9.464, 8.44, 21.071], [7.034, 3.144, 24.292], [4.818, 4.509, 17.122], [2.618, 3.143, 20.64], [5.348, 1.362, 19.226], [0.638, 1.396, 24.72], [4.287, 6.676, 19.107], [3.081, 4.894, 24.658], [9.7, 1.395, 23.192], [7.089, 9.894, 16.922], [5.89, 8.398, 24.72], [5.563, 3.144, 22.902], [6.022, 9.457, 15.278], [9.412, 1.462, 20.986], [10.457, 9.915, 14.895], [0.317, 8.466, 19.2], [3.039, 6.646, 22.704], [4.207, 4.864, 21.014], [5.565, 6.646, 22.905], [4.448, 1.394, 23.192], [0.64, 4.897, 24.717], [6.926, 8.266, 20.627], [8.288, 10.145, 22.709], [7.036, 10.145, 24.292], [9.699, 4.895, 23.192], [8.331, 8.395, 24.665], [0.201, 1.366, 19.212], [0.64, 8.392, 24.718], [0.305, 5.142, 19.281], [8.244, 6.658, 20.589], [8.328, 0.898, 16.057], [6.735, 10.067, 19.01], [1.553, 10.306, 18.962], [1.59, 1.38, 20.852], [8.287, 6.645, 22.709], [0.315, 6.644, 22.898], [5.889, 4.895, 24.717], [4.193, 1.273, 21.057], [9.522, 5.021, 20.952], [4.452, 4.894, 23.188], [5.887, 1.394, 24.718], [3.034, 3.14, 22.705], [3.08, 1.396, 24.668], [0.852, 8.755, 17.21], [8.285, 3.148, 22.708], [1.068, 3.217, 19.183], [5.567, 10.146, 22.899], [9.481, 10.109, 19.131], [10.161, 8.233, 15.763], [9.066, 3.25, 15.456], [8.04, 2.91, 20.322], [0.487, 1.245, 17.019], [2.645, 10.363, 14.652], [1.713, 4.989, 20.823], [2.583, 10.336, 16.839], [6.803, 5.57, 19.872], [0.094, 4.902, 17.211], [6.106, 8.112, 17.456], [8.93, 2.454, 18.654], [3.347, 1.943, 16.681], [6.896, 1.355, 20.673], [5.957, 1.104, 17.281], [5.04, 7.842, 15.555], [9.296, 5.099, 15.896], [3.943, 3.453, 15.781], [4.131, 10.107, 18.972], [10.064, 1.293, 15.386], [7.118, 2.859, 16.702], [3.618, 8.433, 16.578], [7.713, 5.084, 16.841]]}, "structure_after_r2SCAN": {"cell_angstrom": [10.5, 10.5, 30.0], "elements": "O O O Si O O Si Si O O O O O O Si O O Si Si O O O Si O O Si Si Si Si O O O Si Si O O O O O O O O O Si O Si O O O O O O Si Si Si O Si O Si O Si O O Si O Si Si O O O O O O O Hf O O O Hf O O O Hf O O O O Hf Hf Hf O Hf Hf Hf O Hf Hf O Hf O Hf Hf O O O Hf Hf O O O O O Hf O O O Hf O O O Hf Hf O Hf O Hf Hf O O O O O O O O O Hf O O O O O O O O Te O Te O O O Dy O O O O O O O Te Te Te O Te Dy O O", "tags": "00101011101100111000011000001111010101111000110011001100011111110000110021212221121112122211212111211121221221111212221222212111111222112222121211111111111111111111111", "positions_angstrom": [[1.993, 1.491, 8.874], [4.124, 2.274, 7.478], [2.192, 9.167, 12.266], [9.264, 4.665, 5.953], [8.588, 8.668, 9.769], [5.684, 2.677, 5.446], [5.2, 10.253, 9.38], [3.733, 4.022, 11.188], [7.479, 8.33, 12.126], [8.797, 4.752, 7.508], [8.258, 0.072, 13.086], [0.898, 5.751, 9.696], [2.145, 7.383, 7.938], [10.11, 0.345, 8.63], [6.454, 5.236, 10.586], [10.038, 9.054, 12.116], [3.53, 3.574, 9.654], [0.971, 0.713, 7.867], [4.201, 2.12, 5.872], [4.209, 0.537, 5.51], [8.827, 8.846, 5.963], [4.001, 2.695, 12.06], [8.746, 10.197, 9.229], [0.707, 1.694, 6.584], [6.186, 9.282, 5.942], [2.077, 8.446, 6.705], [9.853, 7.606, 6.273], [4.667, 9.713, 6.33], [4.838, 1.336, 11.862], [4.109, 8.269, 13.856], [7.625, 4.707, 11.565], [6.558, 4.481, 9.143], [0.854, 7.152, 8.902], [8.925, 3.773, 11.288], [7.365, 2.613, 7.577], [4.996, 5.031, 11.22], [4.688, 10.034, 7.919], [5.983, 9.132, 10.091], [0.923, 6.824, 12.146], [0.941, 8.33, 10.03], [4.296, 0.062, 12.569], [10.065, 7.369, 7.899], [2.804, 2.816, 5.299], [7.881, 3.848, 8.495], [4.716, 1.002, 10.17], [7.923, 1.138, 11.958], [1.689, 9.894, 7.31], [1.978, 3.761, 7.576], [10.285, 4.502, 11.693], [6.746, 6.753, 10.16], [3.549, 8.567, 6.03], [7.71, 10.076, 7.966], [3.273, 9.598, 13.481], [1.011, 5.461, 11.314], [2.926, 2.761, 8.445], [8.186, 3.61, 5.28], [1.425, 3.113, 6.19], [8.759, 8.088, 14.318], [8.688, 8.985, 13.043], [8.129, 0.616, 10.398], [7.262, 8.192, 10.58], [8.879, 2.419, 12.143], [6.399, 1.644, 12.017], [0.932, 8.392, 11.69], [9.304, 6.249, 5.536], [7.235, 2.443, 5.955], [7.643, 9.903, 6.356], [7.726, 0.898, 5.664], [8.874, 3.403, 9.694], [2.399, 4.739, 11.69], [0.268, 4.088, 5.62], [0.856, 7.983, 5.721], [8.592, 4.964, 24.764], [4.187, 3.045, 19.263], [2.048, 3.212, 24.388], [9.722, 6.9, 19.093], [8.59, 1.465, 24.76], [0.577, 10.213, 23.003], [9.963, 8.462, 23.289], [5.777, 3.005, 15.089], [1.919, 8.532, 20.857], [0.575, 3.214, 23.001], [5.372, 4.852, 19.244], [6.694, 3.201, 19.034], [8.783, 8.772, 16.912], [3.3, 10.22, 22.805], [4.436, 8.504, 21.137], [2.049, 10.213, 24.39], [2.049, 6.711, 24.384], [7.3, 6.712, 24.392], [1.77, 6.777, 19.1], [8.347, 10.087, 20.659], [4.715, 8.464, 23.286], [3.043, 10.267, 20.708], [3.343, 8.465, 24.756], [5.62, 8.487, 19.411], [3.098, 6.774, 20.682], [9.723, 8.5, 21.146], [7.296, 3.212, 24.389], [5.117, 4.48, 17.192], [2.858, 3.202, 20.744], [5.564, 1.434, 19.346], [0.9, 1.464, 24.816], [4.516, 6.74, 19.179], [3.343, 4.962, 24.754], [9.963, 1.463, 23.289], [7.162, 10.019, 16.957], [6.152, 8.466, 24.817], [5.825, 3.212, 22.998], [6.078, 9.567, 15.296], [9.65, 1.535, 21.068], [10.488, 9.989, 14.962], [0.548, 8.528, 19.328], [3.302, 6.714, 22.8], [4.466, 4.92, 21.093], [5.827, 6.714, 23.002], [4.71, 1.462, 23.289], [0.902, 4.965, 24.814], [7.185, 8.346, 20.711], [8.551, 10.213, 22.805], [7.298, 10.213, 24.388], [9.961, 4.963, 23.289], [8.593, 8.463, 24.762], [0.43, 1.431, 19.308], [0.902, 8.46, 24.815], [0.556, 5.213, 19.396], [8.495, 6.724, 20.684], [8.453, 1.017, 16.137], [6.975, 10.125, 19.058], [1.79, 10.364, 19.028], [1.824, 1.432, 20.934], [8.55, 6.713, 22.806], [0.577, 6.712, 22.995], [6.151, 4.963, 24.813], [4.431, 1.348, 21.145], [9.777, 5.105, 21.038], [4.714, 4.962, 23.284], [6.149, 1.462, 24.815], [3.296, 3.208, 22.801], [3.342, 1.464, 24.764], [0.943, 8.827, 17.276], [8.547, 3.216, 22.804], [1.299, 3.281, 19.292], [5.829, 10.214, 22.996], [9.723, 10.177, 19.233], [10.238, 8.337, 15.874], [9.288, 3.364, 15.533], [8.269, 2.958, 20.415], [0.642, 1.287, 17.07], [2.657, 10.433, 14.66], [1.97, 5.058, 20.916], [2.703, 10.426, 16.894], [7.028, 5.692, 19.931], [0.308, 4.918, 17.334], [6.141, 8.254, 17.462], [9.135, 2.496, 18.752], [3.508, 2.009, 16.653], [7.142, 1.403, 20.761], [6.084, 1.216, 17.369], [5.128, 7.946, 15.607], [9.498, 5.191, 16.064], [4.156, 3.529, 15.84], [4.371, 10.166, 19.073], [10.188, 1.384, 15.47], [7.273, 2.972, 16.792], [3.673, 8.522, 16.562], [7.946, 5.141, 17.035]]}, "notes_on_the_results": {"known_limit": "Where our DFT code holds a lanthanide's 4f shell in the core, it uses pslibrary's PAW files with an added f projector. That projector was set by agreement with VASP, so a repeat in VASP isn't wholly independent. "}, "run_times": ["melt and quench of 2 cells with the learned potential PET-MAD, 64 runs (167 atoms): 2,079 to 9,464 s each on 4 vCPUs (AMD EPYC, Intel Xeon).", "r²SCAN relaxation in our DFT code, 127 runs (167 atoms): 166 to 764 s each on 16 vCPUs (AMD EPYC, Intel Xeon).", "HSE06 single point in our DFT code, 4 runs (167 atoms): 463 to 773 s each on 16 vCPUs (AMD EPYC)."]}